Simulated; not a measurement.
{"formula": "PbP7", "space_group": "P2_1/c", "property": "surface energy and band edges", "of": {"face": "(0 0 1)", "termination": "P, with P at 0.12 Å, P at 0.22 Å and P at 0.65 Å beneath it as cut"}, "method": {"name": "r²SCAN on a slab", "program": "dft"}, "notes": ["The cut breaks 3.0 Pb–P (2.93 Å) and 3.0 P–P (2.20 Å) bonds per nm², for the two new faces together.", "The slab is bare and stoichiometric. A learned potential (PET-OMat) chose its cut and starting positions, from which r²SCAN relaxed it.", "The values leave out spin–orbit coupling.", "The remaining notes are on the crystal's structure and ground state.", "With spin–orbit coupling a gap in r²SCAN is usually too narrow, so it needn't be nearer the real one than the gap without."], "caution": "Some of these results are doubtful; see the notes after them.", "structure": {"cell": {"a": 9.772, "b": 6.874, "c": 12.757, "beta": 122.73}, "sites": [["Pb", "4e", 0.1979, 0.0182, 0.4368], ["P", "4e", 0.0397, 0.098, 0.8213], ["P", "4e", 0.0507, 0.0857, 0.0868], ["P", "4e", 0.2648, 0.571, 0.4032], ["P", "4e", 0.2954, 0.5499, 0.6882], ["P", "4e", 0.3616, 0.0694, 0.8002], ["P", "4e", 0.4004, 0.0845, 0.0878], ["P", "4e", 0.4134, 0.1215, 0.361]], "relaxed_in": "r²SCAN", "starting_structure": "a calculated one from the Materials Project", "slab": {"atoms": 32, "thickness_A": 10.7, "surface_cell": {"a": 6.87, "b": 9.77, "gamma": 90.0}}}, "values": {"surface_energy_J_per_m2": null, "ionisation_energy_eV": null, "electron_affinity_eV": null}, "ground_state": {"method": "r²SCAN", "program": "dft", "energy_above_hull_meV_per_atom": 0, "magnetic_order": "none"}, "notes_on_the_results": {"notes": ["More than 3.5 Å below the face, neighbouring atoms move 0.6 Å against each other as the slab relaxes, so it may no longer be a piece of this crystal. So its figures are unreliable, and none is given as a value.", "The remaining notes are on the crystal's structure and ground state.", "Another structure of this formula, one built by analogy in space group P1, is large and not calculated here, and lies about 8 meV per atom below the crystal by learned potentials' estimate. That is too little for an estimate to count, so the energy above the hull may be too low. The estimate rests on a structure that a learned potential relaxed, and DFT didn't.", "Spin–orbit coupling narrows the gap in r²SCAN little, if at all. In our tests on such compounds of Pb, Bi or Po, that gap was typically 20 to 30% narrower than HSE06's, which may itself be too wide."], "on_the_method": {"known_error": "None applies, since it gives no value."}}, "run_times": {"this_property": ["The learned potential PET-OMat, first guess at the structure, which DFT may not use (32 atoms): 11 s on 4 vCPUs (Intel Xeon).", "The learned potential PET-OMat, screening and relaxations of candidate slabs, 3 runs (at most 128 atoms): from 49 s (1 face) to 7.4 min (13 faces) on 16 vCPUs, summing to 9.9 min.", "r²SCAN relaxation in a fixed cell, 7 runs (cell with vacuum): from 19 s (64 atoms, 4 k-points, 6 steps) to 78 s (32 atoms, 24 k-points, 8 steps) on 16 vCPUs, summing to 4.9 min.", "r²SCAN single point, 10 runs: from 13 s (32 atoms, 30 k-points) to 85 s (32 atoms, 320 k-points) on 16 vCPUs, summing to 6.0 min.", "r²SCAN single point with band energies, 3 runs: from 5 s (32 atoms, 24 k-points, bands at 1 k-point) to 5.7 min (96 atoms, 40 k-points, bands at 14 k-points, cell with vacuum) on 16 vCPUs, summing to 6.6 min.", "r²SCAN single point with band energies (32 atoms, 12 k-points, bands at 1 k-point): 16 s on 4 vCPUs (Intel Xeon).", "HSE06 single point with band energies (32 atoms, 18 k-points, bands at 2 k-points): 30 s on 32 vCPUs (Intel Xeon).", "HSE06 single point, 2 runs (64 atoms, cell with vacuum): 32 s (2 k-points) and 75 s (6 k-points) on 16 vCPUs (AMD EPYC).", "Together these used 8.1 vCPU-hours.", "These runs were for 3 cuts of its faces together."]}}